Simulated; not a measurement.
{"material": "amorphous SiO₂/largely crystalline HfO₂ with an oxide layer of 50% Ga and 50% Sn", "family": "dipole layers between amorphous silica and largely crystalline hafnia", "design": {"dopant": "Sn", "codopant": "Ga", "share": 50}, "added_cations_1e14_per_cm2": {"Ga": 3.63, "Sn": 3.63}, "method": "Learned potentials made this structure. NEP89 quenched the two films, and PET-MAD relaxed them, and then, with every mass set to 25 u, melted the middle of the stack at 5000 K, held it at 3200 K for 4.5 ps, cooled it to 1400 K in 9 ps and then to 100 K, and relaxed it. r²SCAN at 500 eV (PAW, Γ point, dipole correction) then relaxed it for up to 12 steps, towards 0.12 eV/Å. Atoms tagged 0 stayed where the potentials put them, and those tagged 2 moved as one body. The undoped stacks' and crystalline oxides' values were calculated beforehand in the DFT code, with the same PAW files. A threshold shift is the vacuum step of a blank, which is the same stack with a layer of HfO₂, less this stack's.", "check_against_measurements": "This method missed its check: for six elements, differences between mean shifts were 0.32 V off, where 0.25 was allowed and predicting no change gives 0.44. That supports a large change's direction, and not its size. The other quantities are unchecked. No measured shift was compared for Ga. No measured shift was compared for Sn.", "limits": "There is no silicon channel, gate metal or fixed charge, and the layer was put at the interface by hand. The potentials have no explicit long-range electrostatics. PET-MAD's energies favour large dipoles more than r²SCAN's do, so it probably exaggerates differences between layers. The slab's free faces can set its gap. The melt's height is fixed by an assumed volume for each oxide, which the added thickness mostly repeats.", "note": "This is one small glass. Its step scatters from glass to glass by 0.6 to 1.2 V, depending on the layer, so only the mean of many is a prediction. A state's shares are as the DFT code divides it among the atoms, and another division would give other shares.", "zero_of_the_shifts": "The blank only adds HfO₂ to HfO₂, which should shift nothing, yet its vacuum step lies 0.26 ± 0.05 V from that of the stack with no layer, for an unknown cause. So the zero of these shifts is unsure by about that much, and those from the blank were mostly more negative than the measured ones.", "threshold_shift_of_all_cells_V": {"mean": 0.035, "standard_error": 0.071, "cells": 122, "mean_from_the_stack_with_no_layer": 0.296}, "r2SCAN": {"vacuum_step_hafnia_less_silica_eV": -1.535, "slab_gap_eV": 2.654, "highest_filled_state_shares": {"O": 0.96, "Si": 0.0, "Hf": 0.03, "Ga": 0.01, "Sn": 0.01}, "lowest_empty_state_shares": {"O": 0.55, "Si": 0.06, "Hf": 0.01, "Ga": 0.06, "Sn": 0.32}, "threshold_shift_V": -0.14, "largest_force_left_eV_per_angstrom": 0.024, "dopants": {"Ga": {"effective_coordination_number": 4.09, "oxygen_bond_angstrom": 1.861, "share_of_its_oxygens_on_Si": 0.27, "share_of_its_oxygens_on_Hf": 0.53}, "Sn": {"effective_coordination_number": 4.61, "oxygen_bond_angstrom": 2.025, "share_of_its_oxygens_on_Si": 0.39, "share_of_its_oxygens_on_Hf": 0.56}}, "Si_O_Si_bridges": 43, "oxygens_on_one_Si": 10, "O_O_bonds": 0}, "structure_from_the_learned_potentials": {"cell_angstrom": [10.5, 10.5, 29.0], "elements": "O O O Si O O O Si Si Si O O O O Si O O O O O O O O O O Si Si O O O Si Si O Si O O Si O O O Si Si Si O Si O O Si O O O O O O O O Si O Si O O Si Si O Si O Si Si O Si O O O Hf O O Hf O O Hf O O O Hf O O Hf Hf Hf O O Hf Hf O O O Hf Hf O O O O O O O Hf O Hf Hf Hf O O O O O O O Hf O O Hf O O Hf O Hf O O O Hf Hf O Hf O O O O O O O O Hf Hf O O Ga Sn O O O Ga O O O Sn Sn O Ga O O Sn O O Ga O O", "tags": "1001110110101101100000101001101011100010000010100111001000101100001101112212211111121222211122112122221221111212122211112211211111112121122221211111111111111111111111", "positions_angstrom": [[6.829, 9.367, 12.366], [8.244, 7.063, 5.097], [1.873, 1.411, 6.916], [2.341, 5.132, 11.19], [0.734, 4.943, 11.519], [2.38, 6.279, 10.055], [1.326, 9.439, 7.185], [7.083, 6.473, 10.731], [10.022, 2.661, 9.541], [7.905, 9.722, 8.392], [5.552, 2.992, 12.554], [9.821, 8.393, 6.375], [6.102, 7.726, 10.57], [0.96, 2.55, 10.3], [4.308, 3.884, 6.305], [2.241, 0.66, 11.683], [5.825, 3.3, 9.985], [9.495, 9.501, 8.722], [7.973, 9.884, 5.181], [5.726, 4.216, 5.582], [7.394, 2.097, 5.449], [3.8, 10.243, 7.41], [2.37, 3.092, 12.634], [7.485, 3.846, 7.498], [7.422, 5.907, 9.248], [7.238, 3.66, 5.885], [0.405, 1.994, 6.665], [9.003, 1.72, 10.418], [8.506, 6.657, 11.542], [1.698, 5.361, 7.652], [3.132, 7.473, 12.916], [2.68, 9.256, 8.033], [3.332, 4.028, 10.428], [3.054, 9.919, 10.997], [10.417, 2.077, 12.584], [7.784, 0.582, 7.511], [1.443, 4.853, 6.121], [3.001, 4.612, 5.611], [2.678, 2.931, 16.424], [8.394, 4.509, 5.107], [8.338, 4.94, 8.356], [3.43, 1.327, 7.305], [1.965, 6.646, 8.591], [0.536, 7.417, 8.648], [6.141, 9.316, 10.934], [4.382, 4.26, 7.909], [9.365, 4.164, 9.402], [0.031, 8.687, 7.778], [7.431, 8.528, 7.353], [2.395, 9.749, 9.538], [2.759, 8.541, 11.771], [4.591, 7.746, 13.513], [0.649, 3.451, 6.028], [0.347, 5.81, 5.318], [7.036, 9.93, 9.718], [4.195, 2.248, 6.218], [9.213, 5.822, 5.633], [9.158, 5.789, 7.26], [6.35, 3.766, 11.469], [9.852, 1.128, 5.785], [2.99, 5.932, 12.445], [1.429, 2.072, 11.813], [8.248, 0.815, 5.957], [3.086, 7.684, 7.972], [8.273, 8.459, 5.938], [10.147, 2.132, 8.06], [2.003, 9.099, 15.063], [4.321, 3.378, 9.293], [3.798, 1.894, 8.778], [8.87, 2.04, 12.005], [3.493, 9.319, 15.741], [1.515, 0.776, 17.259], [9.177, 1.042, 21.628], [5.253, 9.878, 22.328], [5.084, 2.552, 19.789], [3.979, 2.736, 23.526], [5.452, 6.199, 22.016], [7.269, 0.793, 17.616], [9.531, 7.913, 21.182], [3.853, 4.214, 19.478], [9.565, 10.45, 17.442], [7.619, 5.75, 18.564], [4.869, 4.204, 17.662], [2.873, 7.761, 23.272], [7.168, 6.978, 20.957], [1.085, 4.412, 21.833], [5.346, 2.666, 21.986], [7.806, 0.999, 23.164], [0.415, 6.408, 21.816], [2.524, 9.744, 19.324], [7.608, 2.6, 19.331], [3.873, 0.689, 19.526], [2.632, 4.415, 23.135], [3.434, 9.716, 23.721], [8.978, 3.828, 21.347], [4.916, 9.526, 20.087], [0.014, 2.61, 22.093], [1.199, 2.77, 17.964], [6.052, 8.147, 22.817], [6.901, 5.986, 23.513], [3.839, 4.319, 21.49], [6.367, 4.384, 21.609], [4.619, 6.128, 19.74], [8.767, 9.52, 23.126], [1.178, 8.356, 22.363], [8.868, 4.217, 19.276], [8.767, 10.204, 15.017], [3.352, 1.031, 15.993], [8.727, 0.817, 19.18], [8.028, 7.62, 22.687], [2.553, 2.355, 19.41], [9.175, 2.669, 23.645], [6.321, 9.7, 15.267], [1.502, 2.745, 23.698], [1.603, 6.17, 23.577], [1.157, 0.753, 22.157], [0.067, 10.334, 19.702], [8.206, 7.738, 19.325], [7.286, 8.31, 17.639], [10.062, 5.703, 19.955], [10.264, 9.849, 21.564], [3.906, 7.789, 21.614], [10.172, 4.533, 17.644], [3.256, 4.92, 16.27], [6.19, 0.056, 23.903], [6.208, 2.457, 17.898], [2.226, 7.682, 17.937], [10.184, 2.49, 19.325], [4.341, 1.633, 14.526], [3.528, 7.852, 19.593], [0.856, 6.227, 18.416], [1.856, 6.767, 20.228], [7.939, 4.312, 23.011], [1.356, 5.534, 16.047], [6.47, 0.937, 21.599], [0.724, 8.999, 16.048], [10.068, 7.818, 18.371], [6.7, 2.751, 23.494], [9.331, 6.045, 23.023], [3.856, 0.939, 21.65], [4.058, 6.027, 23.535], [0.904, 9.377, 18.111], [2.732, 1.135, 23.296], [4.59, 6.597, 16.681], [4.678, 10.047, 10.905], [4.028, 3.11, 13.511], [6.491, 5.591, 16.902], [4.046, 4.565, 14.601], [2.238, 4.654, 18.368], [7.241, 3.736, 16.773], [7.729, 9.766, 16.642], [1.701, 0.202, 14.592], [10.469, 2.559, 16.035], [4.559, 1.074, 17.621], [9.495, 5.186, 12.355], [5.278, 7.977, 15.321], [6.846, 6.712, 15.322], [10.403, 4.422, 15.696], [8.115, 3.602, 11.87], [9.462, 4.939, 14.256], [10.451, 0.586, 15.679], [2.016, 7.839, 14.073], [8.048, 9.659, 19.958], [7.347, 10.292, 13.782], [6.245, 5.363, 11.553], [7.891, 1.305, 12.963]]}, "structure_after_r2SCAN": {"cell_angstrom": [10.5, 10.5, 29.0], "elements": "O O O Si O O O Si Si Si O O O O Si O O O O O O O O O O Si Si O O O Si Si O Si O O Si O O O Si Si Si O Si O O Si O O O O O O O O Si O Si O O Si Si O Si O Si Si O Si O O O Hf O O Hf O O Hf O O O Hf O O Hf Hf Hf O O Hf Hf O O O Hf Hf O O O O O O O Hf O Hf Hf Hf O O O O O O O Hf O O Hf O O Hf O Hf O O O Hf Hf O Hf O O O O O O O O Hf Hf O O Ga Sn O O O Ga O O O Sn Sn O Ga O O Sn O O Ga O O", "tags": "1001110110101101100000101001101011100010000010100111001000101100001101112212211111121222211122112122221221111212122211112211211111112121122221211111111111111111111111", "positions_angstrom": [[6.786, 9.229, 12.343], [8.244, 7.063, 5.097], [1.873, 1.411, 6.916], [2.285, 5.075, 11.16], [0.684, 4.875, 11.508], [2.351, 6.249, 10.056], [1.326, 9.439, 7.185], [7.032, 6.396, 10.742], [9.977, 2.62, 9.549], [7.905, 9.722, 8.392], [5.483, 2.917, 12.602], [9.821, 8.393, 6.375], [6.044, 7.64, 10.545], [0.906, 2.477, 10.321], [4.308, 3.884, 6.305], [2.183, 0.556, 11.699], [5.782, 3.248, 10.013], [9.495, 9.501, 8.722], [7.973, 9.884, 5.181], [5.726, 4.216, 5.582], [7.394, 2.097, 5.449], [3.8, 10.243, 7.41], [2.3, 2.967, 12.653], [7.485, 3.846, 7.498], [7.398, 5.872, 9.252], [7.238, 3.66, 5.885], [0.405, 1.994, 6.665], [8.949, 1.664, 10.398], [8.454, 6.566, 11.564], [1.698, 5.361, 7.652], [3.06, 7.354, 12.922], [2.68, 9.256, 8.033], [3.274, 3.975, 10.411], [3.018, 9.832, 11.019], [10.347, 1.937, 12.575], [7.784, 0.582, 7.511], [1.443, 4.853, 6.121], [3.001, 4.612, 5.611], [2.46, 2.708, 16.441], [8.394, 4.509, 5.107], [8.338, 4.94, 8.356], [3.43, 1.327, 7.305], [1.965, 6.646, 8.591], [0.536, 7.417, 8.648], [6.099, 9.226, 10.911], [4.382, 4.26, 7.909], [9.338, 4.136, 9.414], [0.031, 8.687, 7.778], [7.431, 8.528, 7.353], [2.38, 9.701, 9.548], [2.725, 8.455, 11.796], [4.502, 7.608, 13.558], [0.649, 3.451, 6.028], [0.347, 5.81, 5.318], [7.012, 9.863, 9.716], [4.195, 2.248, 6.218], [9.213, 5.822, 5.633], [9.158, 5.789, 7.26], [6.29, 3.683, 11.511], [9.852, 1.128, 5.785], [2.948, 5.821, 12.436], [1.362, 1.962, 11.822], [8.248, 0.815, 5.957], [3.086, 7.684, 7.972], [8.273, 8.459, 5.938], [10.147, 2.132, 8.06], [1.854, 8.88, 15.088], [4.303, 3.368, 9.292], [3.798, 1.894, 8.778], [8.798, 1.917, 12.0], [3.328, 9.103, 15.791], [1.284, 0.539, 17.259], [8.875, 0.781, 21.648], [4.952, 9.618, 22.349], [4.828, 2.29, 19.811], [3.678, 2.475, 23.547], [5.151, 5.938, 22.036], [7.052, 0.538, 17.623], [9.236, 7.649, 21.202], [3.602, 3.949, 19.505], [9.344, 10.195, 17.446], [7.366, 5.47, 18.562], [4.63, 3.966, 17.699], [2.571, 7.501, 23.293], [6.875, 6.725, 20.967], [0.783, 4.151, 21.854], [5.045, 2.405, 22.006], [7.505, 0.738, 23.185], [0.114, 6.147, 21.836], [2.293, 9.486, 19.298], [7.354, 2.341, 19.341], [3.633, 0.426, 19.542], [2.331, 4.154, 23.156], [3.132, 9.456, 23.742], [8.682, 3.565, 21.369], [4.65, 9.26, 20.123], [-0.287, 2.349, 22.113], [0.965, 2.526, 17.984], [5.75, 7.886, 22.838], [6.6, 5.726, 23.534], [3.537, 4.058, 21.511], [6.066, 4.124, 21.629], [4.349, 5.866, 19.769], [8.465, 9.259, 23.147], [0.877, 8.096, 22.384], [8.615, 3.947, 19.302], [8.627, 9.984, 15.009], [3.152, 0.834, 15.986], [8.487, 0.558, 19.198], [7.726, 7.36, 22.708], [2.313, 2.087, 19.41], [8.874, 2.408, 23.666], [6.196, 9.477, 15.256], [1.2, 2.484, 23.719], [1.302, 5.909, 23.597], [0.855, 0.492, 22.178], [-0.172, 10.066, 19.726], [7.95, 7.463, 19.348], [7.066, 8.077, 17.642], [9.761, 5.458, 19.972], [9.962, 9.588, 21.585], [3.605, 7.528, 21.635], [9.922, 4.268, 17.655], [3.037, 4.707, 16.314], [5.889, -0.205, 23.924], [5.971, 2.186, 17.907], [1.972, 7.397, 17.952], [9.944, 2.239, 19.354], [4.192, 1.443, 14.549], [3.262, 7.586, 19.616], [0.592, 5.968, 18.446], [1.572, 6.504, 20.248], [7.637, 4.052, 23.032], [1.13, 5.293, 16.079], [6.168, 0.677, 21.62], [0.553, 8.763, 16.05], [9.818, 7.57, 18.396], [6.399, 2.49, 23.515], [9.03, 5.784, 23.044], [3.555, 0.679, 21.671], [3.756, 5.766, 23.555], [0.664, 9.114, 18.127], [2.43, 0.874, 23.317], [4.387, 6.39, 16.726], [4.641, 9.968, 10.917], [3.941, 2.948, 13.542], [6.241, 5.296, 16.904], [3.9, 4.365, 14.68], [1.989, 4.396, 18.401], [6.959, 3.44, 16.723], [7.563, 9.524, 16.647], [1.543, -0.02, 14.615], [10.252, 2.315, 16.039], [4.328, 0.824, 17.635], [9.435, 5.075, 12.336], [5.147, 7.758, 15.384], [6.658, 6.432, 15.357], [10.196, 4.173, 15.705], [8.036, 3.48, 11.885], [9.356, 4.717, 14.21], [10.284, 0.342, 15.701], [1.898, 7.658, 14.054], [7.823, 9.399, 19.978], [7.235, 10.142, 13.782], [6.204, 5.283, 11.572], [7.831, 1.144, 12.944]]}, "run_times": ["melt and quench of 2 cells with the learned potential PET-MAD, 64 runs (166 atoms): 2,485 to 5,979 s each on 4 vCPUs (AMD EPYC, Intel Xeon).", "r²SCAN relaxation, 128 runs (166 atoms): 150 to 1,558 s each on 16 vCPUs (AMD EPYC, Intel Xeon).", "HSE06 single point, 4 runs (166 atoms): 434 to 637 s each on 16 vCPUs (AMD EPYC)."]}